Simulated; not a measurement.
{"formula": "Ba6MgIn5", "space_group": "Cmmm", "property": "a calculation that gave no result", "of": {"calculation": "a calculation of field gradients", "settings": {"element": "In", "spin_orbit": false}}, "method": {"name": "a calculation of field gradients, for the crystal as relaxed in r²SCAN", "program": "dft"}, "caution": "The crystal's structure or ground state is in some doubt; see the notes after the results.", "structure": {"cell": {"a": 6.065, "b": 18.212, "c": 8.572}, "sites": [["Ba", "4k", 0, 0, 0.2554], ["Ba", "8n", 0, 0.3306, 0.251], ["Mg", "2b", 0.5, 0, 0], ["In", "2c", 0.5, 0, 0.5], ["In", "4i", 0, 0.161, 0], ["In", "4j", 0, 0.1649, 0.5]], "relaxed_in": "r²SCAN", "starting_structure": "a calculated one from the Alexandria database"}, "ground_state": {"method": "r²SCAN", "program": "dft", "energy_above_hull_meV_per_atom": 61, "magnetic_order": "antiferromagnetic"}, "notes_on_the_results": {"notes": ["The electrons settled in another state when they were calculated again.", "The remaining notes are on the crystal's structure and ground state.", "Only some starts reach its moments, and DFT often gives such a metal moments that the real one lacks, so this one's may not be real."]}, "run_times": {"this_calculation": ["r²SCAN single point with electric field gradients, 2 runs (24 atoms, 216 k-points, spin-polarised): 4.7 to 7.0 min each on 16 vCPUs (AMD EPYC)."]}}